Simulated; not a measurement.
{"formula": "Lu2O2Se", "space_group": "P-3m1", "property": "electric field gradients and quadrupole couplings", "method": {"name": "r²SCAN", "program": "dft", "known_error": "In our tests on 74 crystals, 83 quadrupole couplings of various elements lay typically 10% from the measured ones, and within 25% four times in five, though small ones can be far off."}, "notes": ["The gradients are for atoms at rest. Vzz is the tensor's principal value of largest size. A coupling is the size of eQVzz/h, for the isotope's tabulated quadrupole moment Q (Stone, IAEA, INDC(NDS)-0833, 2021).", "Spin–orbit coupling is left out, which can move the gradients at and beside Lu. In our tests it moved some heavy elements' by next to nothing, and Bi's in Bi₂Se₃ by over half.", "The remaining notes are on the crystal's structure and ground state.", "The gap in r²SCAN is typically 20 to 30% too narrow, by our tests."], "structure": {"cell": {"a": 3.742, "c": 6.68}, "sites": [["Lu", "2d", "1/3", "2/3", 0.2915], ["O", "2d", "1/3", "2/3", 0.6257], ["Se", "1a", 0, 0, 0]], "relaxed_in": "r²SCAN", "starting_structure": "a calculated one from the Materials Project"}, "values": {"sites": {"Lu": {"Vzz_1e21_V_per_m2": 0.121, "asymmetry": 0.0, "isotope": "175Lu", "quadrupole_coupling_size_MHz": 10.2, "highest_NQR_line_MHz": 2.19}, "O": {"Vzz_1e21_V_per_m2": -2.01, "asymmetry": 0.0, "Vzz_axis": "along c (towards a neighbouring Lu)", "isotope": "17O", "quadrupole_coupling_size_MHz": 1.24, "highest_NQR_line_MHz": 0.372}, "Se": {"Vzz_1e21_V_per_m2": 7.35, "asymmetry": 0.0}}}, "ground_state": {"method": "r²SCAN", "program": "dft", "energy_above_hull_meV_per_atom": 0, "magnetic_order": "none"}, "notes_on_the_results": {"notes": ["By Löwdin's projections, O's p orbital along the axis of Vzz holds 1.69 electrons, and the two across it 1.65 each on average. These counts move charge from anions to cations, so they compare only between sites with like neighbours, and to about 0.03 electron. In our tests an imbalance of under 0.2 electron followed the gradient poorly."]}, "run_times": {"this_property": ["r²SCAN single point with electric field gradients (5 atoms, 576 k-points): 17 s on 4 vCPUs (Intel Xeon).", "r²SCAN single point (5 atoms, 576 k-points): 21 s on 4 vCPUs (Intel Xeon).", "Together these used 2.5 vCPU-minutes."]}}